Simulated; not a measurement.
{"formula": "WSe2", "space_group": "P6_3/mmc", "property": "point defect", "of": {"defect": "interstitial C"}, "method": {"name": "r²SCAN+rVV10 supercell at one k-point, searched from several starting structures in PBEsol, corrected for its size, and set against HSE06's band edges, with the energies of the states that are stable or nearly so from a larger supercell of 114 atoms", "program": "VASP 6.6.1, with our DFT code for the band edges and the permittivity, and pydefect 0.10.1 for the correction", "known_error": "This sort of defect wasn't checked systematically, but donors' levels deeper than 0.1 eV were 0.4 eV from measured ones on average, and anion vacancies' 0.6 eV; formation energies were 0.5 eV off for Schottky and Frenkel pairs, nearly all in halides, and a like calculation of neutral oxygen vacancies was 0.8 eV off; those tests had no larger supercell."}, "notes": ["Charges from +4 to −2 were calculated, in a supercell of 54 atoms whose images lie 9.9 Å apart. There, at one mean-value k-point, away from Γ, VASP relaxed 30 defect structures with PBEsol, and then, with r²SCAN+rVV10, the best at each charge that the defect held. A relaxation stops, often at its first step in the second functional, once it is predicted to gain under 4 meV more in the first or 8 meV in the second, and that gain is counted. One that runs out of steps may have up to 50 meV left. The size correction (after Kumagai and Oba) uses a static permittivity of 6.4 to 14.6 by axis.", "Each charge's spin was chosen at a k-point that splits degenerate levels, and in PBEsol unless another came close there, so a higher one may be the true one. Only its likeliest places were calculated, so a lower one may have been missed. Only the nearest neighbours are listed, so longer bonds may be left out.", "The remaining notes are on the crystal's structure and ground state.", "The gap in r²SCAN+rVV10 is typically 20 to 30% too narrow, by our tests."], "caution": "Some of these results are doubtful; see the notes after them.", "structure": {"cell": {"a": 3.3, "c": 13.149}, "sites": [["W", "2c", "1/3", "2/3", 0.25], ["Se", "4f", "1/3", "2/3", 0.6233]], "relaxed_in": "r²SCAN+rVV10", "starting_structure": "a measured one from the Crystallography Open Database"}, "values": {"host_band_gap_eV": 1.5, "stable_charges": [0, -1, -2], "transition_levels": [{"charges": "0/-1", "above_valence_band_eV": 0.74, "below_conduction_band_eV": 0.76}, {"charges": "-1/-2", "above_valence_band_eV": 1.1, "below_conduction_band_eV": 0.4}], "formation_energy_with_fermi_level_at_valence_band_top_eV": {"+2": 4.15, "+1": 3.56, "0": 3.52, "-1": 4.25, "-2": 5.35}, "formation_energy_with_fermi_level_in_mid_gap_eV": 3.5, "growth_for_these_energies": {"favours_the_defect": "most", "chemical_potentials_from_elements_at_0_K_eV": {"C": 0.0}, "in_equilibrium_with": ["elemental C"]}, "unpaired_electrons": {"0": 0, "-1": 1, "-2": 0}, "capture_of_a_carrier": {"charge_before": 0, "captures": "electron", "zero_phonon_line_eV": 0.77, "relaxation_energy_eV": 0.35, "mean_phonon_energy_meV": 20, "huang_rhys_factor": null, "classical_barrier_to_nonradiative_capture_eV": 0.12, "emission_peak_if_radiative_eV": 0.42, "emission_width_at_300_K_eV": 0.32}}, "ground_state": {"method": "r²SCAN+rVV10", "program": "our DFT code", "energy_above_hull_meV_per_atom": 0, "magnetic_order": "none"}, "notes_on_the_results": {"notes": ["Aligned by the mean electrostatic potential, HSE06's valence-band top lies 0.18 eV below r²SCAN+rVV10's, and its conduction-band bottom 0.20 eV above r²SCAN+rVV10's, whose gap is 1.12 eV with the supercell's settings. These values leave out spin–orbit coupling, which narrows the ground state's gap by 0.08 eV. Unless it is said below, a deep level stays put while those edges move, so its depth changes by that edge's shift.", "With r²SCAN+rVV10, VASP also relaxed the states that are stable or nearly so in a larger supercell, of 114 atoms whose images lie 14.4 Å apart, and corrected them likewise. That changed their energies by +0.05 eV at +1, −0.01 eV at 0, −0.06 eV at −1 and −0.01 eV at −2. The results include those changes, while the structures, the relaxation that follows a capture and any other state's energy are the first cell's. Counting from the valence-band top, the first cell alone gave (+1/0) at 0.02 eV; (0/−1) at 0.78 eV; (−1/−2) at 1.05 eV.", "No positive state was found to be stable in the gap (though the crossing (+1/0) lies only 0.04 eV inside the valence band).", "At a charge of 0, it has 1 Se at 1.83 Å and 3 W at 2.07 to 2.20 Å, and one Se atom has moved 1.0 Å away from it. At a charge of −1, with one unpaired electron and 66% of the atoms' spin on one Se and one W, it has 1 Se at 1.84 Å and 3 W at 2.10 to 2.14 Å, and one Se atom has moved 1.0 Å away from it. At a charge of −2, it has 1 Se at 1.87 Å and 3 W at 2.12 Å, and one Se atom has moved 1.0 Å away from it.", "At a charge of +2 it or the atoms near it can rearrange, but the best such structure that was found misses being stable by 0.63 eV where it comes nearest: it has 3 W at 1.95 to 2.13 Å.", "At a charge of 0 the defect can capture an electron from the conduction-band bottom, which frees 0.77 eV. The atoms then move, by 8.5 amu^½ Å in mass-weighted distance, and give 0.35 eV to phonons, so the emission peaks at 0.42 eV. By the forces that set off that motion, the phonons' mean energy is 20 meV, and so the Huang–Rhys factor is 18. That makes the band 0.20 eV wide at half its height in the cold, and 0.32 eV at 300 K. The two states' parabolas cross 0.12 eV up, which is the classical barrier to capture without light. Any error in HSE06's gap passes into these energies. Stiff modes rule the phonons' mean energy, and far softer ones the atoms' motion, so that Huang–Rhys factor can't be trusted. In our tests in GaN, this method's emission peaks were 0.15 to 0.9 eV too low.", "The functionals r²SCAN+rVV10 and HSE06 agree that this defect can turn negative (an acceptor level), and that it is stable at a charge of 0, −1 and −2. A level counts here however deep it is, and needn't dope the crystal. Of the levels that can be compared, (−1/−2) differs most: r²SCAN+rVV10 and HSE06 put it 73% and 82% of the way up their gaps, and differ by 9% of the gap. These results aren't independent: the hybrid starts from r²SCAN+rVV10's structures and spins and tries no other charge, and r²SCAN+rVV10 takes HSE06's band edges. The defect wasn't calculated in DD-RSH-CAM.", "Across a series of dopants between the atoms in this crystal, r²SCAN+rVV10, HSE06 and DD-RSH-CAM mostly agree on the trend of the levels that all three give as values. Among 8 dopants, 18 pairs of those levels have the same charges and lie at least 5% of the gap apart in some functional, and all three put 17 of these pairs in the same order. That leaves out any level that one of them doesn't settle, on which they may agree less. On whether a dopant can turn positive, negative, both or neither anywhere in the gap, they agree for 10 of the 11 whose stable charges all three give."]}, "run_times": {"this_property": ["Our DFT code, r²SCAN single point, 2 runs (6 atoms): 4 s (363 k-points) and 6 s (98 k-points) on 4 vCPUs.", "Our DFT code, r²SCAN single point with band energies, 3 runs (6 atoms): from 4 s (98 k-points, bands at 27 k-points) to 15 s (243 k-points, bands at 4 k-points) on 4 vCPUs, summing to 28 s.", "Our DFT code, HSE06 single point with band energies (6 atoms, 128 k-points, bands at 3 k-points): 21 s on 16 vCPUs (AMD EPYC).", "Our DFT code, r²SCAN DFPT Γ-point phonons, permittivity and Born charges with their ground state (6 atoms, 128 k-points, further k-points of its own for the field's response): 44 s on 4 vCPUs (AMD EPYC 9R45).", "pydefect, finite-size charge corrections, 33 runs: 2 to 3 s each on 4 vCPUs, summing to 86 s.", "Its runs, timed or not, include those on the perfect crystal, and any on an element, but not those behind its hull of competing phases."]}}